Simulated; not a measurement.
{"formula": "Nb3RuB7", "space_group": "Cmcm", "property": "electric field gradients and quadrupole couplings", "method": {"name": "r²SCAN", "program": "dft", "known_error": "In our tests on 74 crystals, 83 quadrupole couplings of various elements lay typically 10% from the measured ones, and within 25% four times in five, though small ones can be far off."}, "notes": ["The gradients are for atoms at rest. Vzz is the tensor's principal value of largest size. A coupling is the size of eQVzz/h, for the isotope's tabulated quadrupole moment Q (Stone, IAEA, INDC(NDS)-0833, 2021). A site's number counts its element's sites in the structure's order."], "caution": "Some of these results are doubtful; see the notes after them.", "values": {"sites": {"Nb1": {"Vzz_1e21_V_per_m2": -2.25, "asymmetry": 0.87, "isotope": "93Nb", "quadrupole_coupling_size_MHz": 17.4, "highest_NQR_line_MHz": 2.72}, "Nb2": {"Vzz_1e21_V_per_m2": -3.21, "asymmetry": 0.68, "isotope": "93Nb", "quadrupole_coupling_size_MHz": 24.8, "highest_NQR_line_MHz": 3.98}, "Ru": {"Vzz_1e21_V_per_m2": -3.59, "asymmetry": 0.89, "isotope": "101Ru", "quadrupole_coupling_size_MHz": 40.0, "highest_NQR_line_MHz": 10.8}, "B1": {"Vzz_1e21_V_per_m2": 0.32, "asymmetry": 0.8, "Vzz_axis": "along b", "isotope": "11B", "quadrupole_coupling_size_MHz": 0.309, "highest_NQR_line_MHz": 0.17}, "B2": {"Vzz_1e21_V_per_m2": -0.64, "asymmetry": 0.06, "Vzz_axis": "at 14° to its shortest bond (to B)", "isotope": "11B", "quadrupole_coupling_size_MHz": 0.624, "highest_NQR_line_MHz": 0.312}, "B3": {"Vzz_1e21_V_per_m2": -0.45, "asymmetry": 0.22, "Vzz_axis": "towards a neighbouring B", "isotope": "11B", "quadrupole_coupling_size_MHz": 0.44, "highest_NQR_line_MHz": 0.222}, "B4": {"Vzz_1e21_V_per_m2": -0.44, "asymmetry": 0.8, "Vzz_axis": "towards a neighbouring B", "isotope": "11B", "quadrupole_coupling_size_MHz": 0.428, "highest_NQR_line_MHz": 0.236}}}, "structure": {"cell": {"a": 3.254, "b": 14.432, "c": 8.892}, "sites": [["Nb", "4c", 0, 0.2499, 0.25], ["Nb", "8f", 0, 0.1084, 0.5548], ["Ru", "4c", 0, 0.0486, 0.25], ["B", "4c", 0, 0.4294, 0.25], ["B", "8f", 0, 0.2721, 0.5335], ["B", "8f", 0, 0.3657, 0.6493], ["B", "8f", 0, 0.4862, 0.5917]], "relaxed_in": "r²SCAN", "starting_structure": "a calculated one from the Alexandria database"}, "ground_state": {"method": "r²SCAN", "program": "dft", "energy_above_hull_meV_per_atom": 69, "magnetic_order": "none"}, "notes_on_the_results": {"notes": ["By Löwdin's projections, B2's p orbital along the axis of Vzz holds 0.89 electrons, and the two across it 0.85 each on average; B3's p orbital along the axis of Vzz holds 0.86 electrons, and the two across it 0.86 each on average; B4's p orbital along the axis of Vzz holds 0.86 electrons, and the two across it 0.86 each on average. These counts move charge from anions to cations, so they compare only between sites with like neighbours, and to about 0.03 electron. In our tests an imbalance of under 0.2 electron followed the gradient poorly.", "At Nb1, Nb2 and Ru, a coarser mesh of k-points may change the gradient by up to a quarter, or by 0.04 × 10²¹ V/m² where it is small.", "Where the asymmetry is near 1, Vzz's sign and axis say little."]}, "run_times": {"this_property": ["r²SCAN single point with electric field gradients, 2 runs (22 atoms): 9 s (450 k-points) and 14 s (900 k-points) on 16 vCPUs (AMD EPYC).", "r²SCAN single point (22 atoms, 450 k-points): 16 s on 16 vCPUs (Intel Xeon).", "Together these used 10 vCPU-minutes."]}}